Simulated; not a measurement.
{"formula": "C12H12CdI2N6", "space_group": "P-1", "property": "electric field gradients and quadrupole couplings", "method": {"name": "r²SCAN+rVV10", "program": "dft", "known_error": "In our tests on 74 crystals, 83 quadrupole couplings of various elements lay typically 10% from the measured ones, and within 25% four times in five, though small ones can be far off."}, "notes": ["The gradients are for atoms at rest. Vzz is the tensor's principal value of largest size. A coupling is the size of eQVzz/h, for the isotope's tabulated quadrupole moment Q (Stone, IAEA, INDC(NDS)-0833, 2021). A site's number counts its element's sites in the structure's order.", "Spin–orbit coupling is left out, which can move the gradients at and beside I. In our tests it moved some heavy elements' by next to nothing, and Bi's in Bi₂Se₃ by over half.", "Our tests had no ²H, and no ¹⁴N in a molecule. Where water or a CH₃, NH₃ or NH₄ group turns, a measured coupling is an average, and can be far smaller.", "The remaining notes are on the crystal's structure and ground state.", "The gap in r²SCAN+rVV10 is typically 20 to 30% too narrow, by our tests."], "caution": "Some of these results are doubtful; see the notes after them.", "structure": {"cell": {"a": 4.063, "b": 7.872, "c": 12.34, "alpha": 91.58, "beta": 92.91, "gamma": 97.23}, "sites": [["Cd", "1a", 0, 0, 0], ["C", "2i", 0.0138, 0.6558, 0.8379], ["C", "2i", 0.0005, 0.4434, 0.2575], ["C", "2i", 0.1505, 0.1233, 0.2587], ["C", "2i", 0.1795, 0.227, 0.3537], ["C", "2i", 0.26, 0.2675, 0.5587], ["C", "2i", 0.3009, 0.1655, 0.4582], ["N", "2i", 0.0562, 0.1828, 0.1637], ["N", "2i", 0.0963, 0.3862, 0.3529], ["N", "2i", 0.442, 0.0271, 0.4511], ["H", "2i", 0.0665, 0.4275, 0.7442], ["H", "2i", 0.0177, 0.3134, 0.5557], ["H", "2i", 0.0867, 0.6069, 0.9155], ["H", "2i", 0.2051, -0.0078, 0.2603], ["H", "2i", 0.2977, 0.1934, 0.6303], ["H", "2i", 0.4434, 0.3827, 0.5636], ["I", "2i", 0.5146, 0.2222, 0.9012]], "relaxed_in": "r²SCAN+rVV10", "starting_structure": "a measured one from the Crystallography Open Database"}, "values": {"sites": {"Cd": {"Vzz_1e21_V_per_m2": 5.61, "asymmetry": 0.13}, "C1": {"Vzz_1e21_V_per_m2": 3.2, "asymmetry": 0.8}, "C2": {"Vzz_1e21_V_per_m2": 3.18, "asymmetry": 0.57}, "C3": {"Vzz_1e21_V_per_m2": 3.39, "asymmetry": 0.74}, "C4": {"Vzz_1e21_V_per_m2": 2.66, "asymmetry": 0.46}, "C5": {"Vzz_1e21_V_per_m2": 1.05, "asymmetry": 0.89}, "C6": {"Vzz_1e21_V_per_m2": 3.64, "asymmetry": 0.03}, "N1": {"Vzz_1e21_V_per_m2": -7.88, "asymmetry": 0.45, "isotope": "14N", "quadrupole_coupling_size_MHz": 3.9, "highest_NQR_line_MHz": 3.36}, "N2": {"Vzz_1e21_V_per_m2": -10.7, "asymmetry": 0.46, "isotope": "14N", "quadrupole_coupling_size_MHz": 5.28, "highest_NQR_line_MHz": 4.57}, "N3": {"Vzz_1e21_V_per_m2": -10.2, "asymmetry": 0.11, "isotope": "14N", "quadrupole_coupling_size_MHz": 5.04, "highest_NQR_line_MHz": 3.92}, "H1": {"Vzz_1e21_V_per_m2": 2.77, "asymmetry": 0.07, "isotope": "2H", "quadrupole_coupling_size_MHz": 0.191, "highest_NQR_line_MHz": 0.147}, "H2": {"Vzz_1e21_V_per_m2": 2.81, "asymmetry": 0.06, "isotope": "2H", "quadrupole_coupling_size_MHz": 0.194, "highest_NQR_line_MHz": 0.148}, "H3": {"Vzz_1e21_V_per_m2": 2.76, "asymmetry": 0.08, "isotope": "2H", "quadrupole_coupling_size_MHz": 0.191, "highest_NQR_line_MHz": 0.147}, "H4": {"Vzz_1e21_V_per_m2": 2.75, "asymmetry": 0.05, "isotope": "2H", "quadrupole_coupling_size_MHz": 0.19, "highest_NQR_line_MHz": 0.145}, "H5": {"Vzz_1e21_V_per_m2": 2.81, "asymmetry": 0.02, "isotope": "2H", "quadrupole_coupling_size_MHz": 0.194, "highest_NQR_line_MHz": 0.147}, "H6": {"Vzz_1e21_V_per_m2": 2.69, "asymmetry": 0.03, "isotope": "2H", "quadrupole_coupling_size_MHz": 0.186, "highest_NQR_line_MHz": 0.141}, "I": {"Vzz_1e21_V_per_m2": -21.8, "asymmetry": 0.36, "Vzz_axis": "at 89° to its shortest bond (to Cd)", "isotope": "127I", "quadrupole_coupling_size_MHz": 362, "highest_NQR_line_MHz": 106}}}, "ground_state": {"method": "r²SCAN+rVV10", "program": "dft", "energy_above_hull_meV_per_atom": 249, "magnetic_order": "none"}, "notes_on_the_results": {"notes": ["By Löwdin's projections, I's p orbital along the axis of Vzz holds 1.94 electrons, and the two across it 1.84 each on average. These counts move charge from anions to cations, so they compare only between sites with like neighbours, and to about 0.03 electron. In our tests an imbalance of under 0.2 electron followed the gradient poorly.", "Where the asymmetry is near 1, Vzz's sign and axis say little."]}, "run_times": {"this_property": ["r²SCAN+rVV10 single point with electric field gradients (33 atoms, 112 k-points): 18 s on 16 vCPUs (AMD EPYC).", "r²SCAN+rVV10 single point (33 atoms, 112 k-points): 24 s on 16 vCPUs (AMD EPYC).", "Together these used 11 vCPU-minutes."]}}